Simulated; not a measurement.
{"formula": "Bi2Si3O9", "space_group": "P6_3/m", "property": "point defect", "of": {"defect": "Bi vacancy"}, "method": {"name": "r²SCAN supercell at one k-point, searched from several starting structures in PBEsol, corrected for its size, and set against HSE06's band edges", "program": "VASP 6.6.1, with our DFT code for the band edges and the permittivity, and pydefect 0.10.1 for the correction", "known_error": "This sort of defect wasn't checked systematically, but donors' levels deeper than 0.1 eV were 0.4 eV from measured ones on average, and anion vacancies' 0.6 eV, and localised holes were up to 0.8 eV too deep; formation energies were 0.5 eV off for Schottky and Frenkel pairs, nearly all in halides, and a like calculation of neutral oxygen vacancies was 0.8 eV off."}, "notes": ["Charges from +1 to −3 were calculated, in a supercell of 84 atoms whose images lie 9.5 Å apart. There, at one mean-value k-point, away from Γ, VASP relaxed 28 defect structures with PBEsol, and then, with r²SCAN, the best at each charge that the defect held. A relaxation stops, often at its first step in the second functional, once it is predicted to gain under 4 meV more in the first or 8 meV in the second, and that gain is counted. One that runs out of steps may have up to 50 meV left. The size correction (after Kumagai and Oba) uses a static permittivity of 7.3 to 11.1 by axis.", "At a charge of −1 or above, the vacancy's holes can bond the anions around it in many ways. So further starting structures brought those anions together, or moved one towards the empty site. The most promising new structures, if any, were also relaxed in r²SCAN, and count where it finds them clearly lower. A still lower one isn't ruled out.", "The remaining notes are on the crystal's structure and ground state.", "With spin–orbit coupling a gap in r²SCAN is usually too narrow, so it needn't be nearer the real one than the gap without."], "caution": "Some of these results are doubtful; see the notes after them.", "structure": {"cell": {"a": 6.844, "c": 9.51}, "sites": [["Bi", "4f", "1/3", "2/3", 0.0252], ["Si", "6h", 0.2793, 0.0653, 0.25], ["O", "6h", 0.0565, 0.8102, 0.25], ["O", "12i", 0.0787, 0.6632, 0.6086]], "relaxed_in": "r²SCAN", "starting_structure": "a calculated one from the Materials Project"}, "values": {"host_band_gap_eV": 5.09, "stable_charges": [1, -1, -2, -3], "further_charges_may_be_stable": true, "transition_levels": [{"charges": "+1/-1", "above_valence_band_eV": 0.6, "below_conduction_band_eV": 4.49}, {"charges": "-1/-2", "above_valence_band_eV": null, "below_conduction_band_eV": null}, {"charges": "-2/-3", "above_valence_band_eV": 2.24, "below_conduction_band_eV": 2.85, "kind": "hole localised at the defect"}], "formation_energy_with_fermi_level_at_valence_band_top_eV": {"+1": 6.48, "-1": 7.68, "-2": 8.83, "-3": 11.07}, "formation_energy_with_fermi_level_in_mid_gap_eV": 3.44, "growth_for_these_energies": {"favours_the_defect": "most", "chemical_potentials_from_elements_at_0_K_eV": {"Bi": -1.9}, "in_equilibrium_with": ["O₂ gas at 1000 K and 1 bar", "solid SiO₂ from the Materials Project", "solid Bi₄Si₃O₁₂ from the Materials Project"]}, "opposite_growth": {"chemical_potentials_from_elements_at_0_K_eV": {"Bi": 0.0}, "in_equilibrium_with": ["elemental Bi"], "adds_to_formation_energy_eV": 1.9}, "unpaired_electrons": {"+1": 0, "-1": 0, "-2": 1, "-3": 0}, "capture_of_a_carrier": {"charge_before": -2, "captures": "electron", "zero_phonon_line_eV": 2.85, "relaxation_energy_eV": 1.62, "mean_phonon_energy_meV": 69, "huang_rhys_factor": null, "classical_barrier_to_nonradiative_capture_eV": 0.24, "emission_peak_if_radiative_eV": 1.23, "emission_width_at_300_K_eV": 0.84}}, "ground_state": {"method": "r²SCAN", "program": "our DFT code", "energy_above_hull_meV_per_atom": 3, "magnetic_order": "none"}, "notes_on_the_results": {"notes": ["Aligned by the mean electrostatic potential, HSE06's valence-band top lies 0.60 eV below r²SCAN's, and its conduction-band bottom 0.23 eV above r²SCAN's, whose gap is 4.26 eV with the supercell's settings. These values leave out spin–orbit coupling, which narrows the ground state's gap by 0.31 eV. Unless it is said below, a deep level stays put while those edges move, so its depth changes by that edge's shift.", "The level (+1/−1) is where those two charges cross, but the charge 0 may be stable between them, since its hole might trap itself in so polar a crystal, and no distortion that would trap it was calculated. The charge of +1 may not be stable at all, since the state at a charge of 0 may lie lower. The level (−1/−2) isn't settled, since if the localised hole comes out too deep, it comes out too near the valence band. The crossing (−1/−3) doesn't depend on that, and lies 1.69 eV above the valence-band top. At the level (−2/−3) the hole is localised on a single O (one with 1 Bi and 1 Si neighbours). Its energy is taken from the orbital that it empties, in the distorted cell with that orbital filled, since r²SCAN would spread it out, and moves with the valence-band top from r²SCAN to HSE06.", "At a charge of −3, its 3 nearest O (at first 2.15 Å away) move about 0.25 Å outwards. At a charge of −1, one O atom nearby moves 1.3 Å, and then has 1 O at 1.47 Å and 1 Si at 1.69 Å. At a charge of +1, one O atom nearby moves 1.7 Å, and then has 2 O at 1.43 to 1.50 Å. At a charge of −2 the defect has the localised hole. 84% of its orbital is on one O, with 8% on another O nearby. The first O's bond to Si, of 1.58 Å, lengthens by 0.06 Å, and its bond to Bi, of 2.24 Å, lengthens by 0.47 Å. The O moves 0.34 Å relative to those neighbours.", "These energies put the crystal 3 meV per atom above its competing phases of other formulas, which is within the functional's error, so it is taken as level with them, which narrows the chemical potentials' range or fixes them.", "At a charge of −2 the defect can capture an electron from the conduction-band bottom, which frees 2.85 eV. The atoms then move, by 5.2 amu^½ Å in mass-weighted distance, and give 1.62 eV to phonons, so the emission peaks at 1.23 eV. Of that relaxation, 0.42 eV is the correction for the cell's size, mostly for the ions' polarisation beyond it. The motion and its forces are only those within the cell. By the forces that set off that motion, the phonons' mean energy is 69 meV, and so the Huang–Rhys factor is 23. That makes the band 0.79 eV wide at half its height in the cold, and 0.84 eV at 300 K. The two states' parabolas cross 0.24 eV up, which is the classical barrier to capture without light. Any error in HSE06's gap passes into these energies. Stiff modes rule the phonons' mean energy, and far softer ones the atoms' motion, so that Huang–Rhys factor can't be trusted. The electron is taken from its band's edge, though by this method it first traps itself in this crystal, by 0.46 eV, which would lower the zero-phonon line by as much. In our tests in GaN, this method's emission peaks were 0.15 to 0.9 eV too low.", "These further numbers aren't settled. A state at a charge of 0 isn't counted, since this method can't put a further, loosely held hole on the same footing as the trapped first one. If it is counted, then by r²SCAN's own states, at +1, 0, −1 and −3, without the trapped one, the metastable (0/−1) lies 0.45 eV above the valence-band top. A carrier in a wide orbital is counted from its band edge there, and moves with it from r²SCAN to HSE06. The energy of so spread a hole depends on the cell. At its one k-point, the perfect crystal's highest filled level lies 0.09 eV below the valence-band top.", "By this method a hole also traps itself in the perfect crystal, by 0.31 eV, so no more than the rest of its depth binds it to the defect.", "These numbers aren't settled, and are only for information. Counted from the valence-band top, the runs put the level (−1/−2) at 1.15 eV.", "O₂ is taken as no richer than at 1000 K and 1 bar, and all else is at 0 K. With the Fermi level less than 1.40 eV below the conduction-band bottom its energy is below zero, so it would form until it had pushed the Fermi level back.", "The size correction reaches 2.4 eV, so the energy at a charge of −3 is less sure. Only the nearest neighbours are listed, so longer bonds may be left out. In such a compound of Bi, HSE06's gap may be too wide as well as too narrow, and the levels' depths err with it. The edges' error also passes into the formation energies of charged states, and of those with a shallow or localised carrier.", "The remaining notes are on the crystal's structure and ground state.", "Without spin–orbit coupling, a wide gap in r²SCAN of an oxide of Bi is typically within about 10% of the measured edge of absorption."]}, "run_times": {"this_property": ["Our DFT code, r²SCAN single point (28 atoms, 48 k-points): 11 s on 4 vCPUs (AMD EPYC).", "Our DFT code, r²SCAN single point (28 atoms, 144 k-points): 8 s on 16 vCPUs (AMD EPYC).", "Our DFT code, HSE06 single point (28 atoms, 18 k-points): 41 s on 16 vCPUs (AMD EPYC).", "Our DFT code, r²SCAN single point with band energies (28 atoms, 75 k-points, bands at 4 k-points): 20 s on 4 vCPUs (AMD EPYC).", "Our DFT code, r²SCAN DFPT Γ-point phonons, permittivity and Born charges with their ground state (28 atoms, 48 k-points, further k-points of its own for the field's response): 85 s on 16 vCPUs (Intel Xeon).", "pydefect, finite-size charge corrections, 33 runs: 2 to 6 s each on 4 vCPUs, summing to 83 s.", "Its runs, timed or not, include those on the perfect crystal, and any on an element, but not those behind its hull of competing phases."]}}